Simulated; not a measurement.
{"formula": "ZnSnSbAs", "space_group": "R3m", "property": "infrared spectrum", "method": {"name": "r²SCAN+rVV10, from the harmonic vibrations at Γ and the Born charges, with the response to a field in r²SCAN", "program": "dft", "known_error": "In our tests of r²SCAN on 200 measured infrared and Raman lines of 41 crystals, half of the frequencies were within 1.6% and nine in ten within 7%, soft ones worst, but no intensity was compared with a measurement."}, "notes": ["By symmetry, the optical modes are 3A1 + 3E, seen in both Raman and infrared spectra.", "Only a few kinds of bond are examined in naming a mode's motion, so it may also stretch others.", "The lines are at their harmonic, transverse frequencies. Stability away from Γ wasn't calculated. Intensities are areas, averaged over directions and for a mole of the formula as it's written. A relative one has the largest as 100. Brackets give the direction of the field that is absorbed. Only the main shares of the kinetic energy are given."], "caution": "Some of these results are doubtful; see the notes after them.", "values": {"infrared_active_lines": 6, "strongest_line_cm-1": null}, "structure": {"cell": {"a": 4.262, "c": 21.247}, "sites": [["Zn", "3a", 0, 0, 0], ["Sn", "3a", 0, 0, 0.4716], ["Sb", "3a", 0, 0, 0.8686], ["As", "3a", 0, 0, 0.3502]], "relaxed_in": "r²SCAN+rVV10", "starting_structure": "a calculated one from the Alexandria database"}, "ground_state": {"method": "r²SCAN+rVV10", "program": "dft", "energy_above_hull_meV_per_atom": 40, "magnetic_order": "none"}, "notes_on_the_results": {"notes": ["In r²SCAN+rVV10 the gap is only 0.10 eV, just under our limit of 0.1 eV, below which the response to a field may not be converged. So the spectrum's numbers are only as calculated, and none but the number of lines counts as a value.", "The Born charges, as means over directions and each element's atoms, are 1.99 for Zn, 1.79 for Sn, −1.48 for Sb and −2.30 for As.", "The highest longitudinal wave lies at 240 cm⁻¹.", "Spin–orbit coupling closes the gap in r²SCAN+rVV10, so these values, which leave it out, may be far off.", "The remaining notes are on the crystal's structure and ground state.", "In r²SCAN+rVV10, a gap as narrow as this crystal's is often half the real one, or less."]}, "run_times": {"this_property": ["r²SCAN+rVV10 finite-difference Γ-point phonons with their ground state (4 atoms, 392 k-points): 23 s on 16 vCPUs (AMD EPYC).", "r²SCAN DFPT permittivity and Born charges with their ground state (4 atoms, 392 k-points, 2,646-point k-mesh for the density and further k-points of its own for the field's response): 73 s on 16 vCPUs (AMD EPYC).", "Together these used 26 vCPU-minutes."]}}